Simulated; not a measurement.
{"formula": "K4Pr3NpS8", "space_group": "R-3m", "property": "relaxed structure and formation energy", "method": {"name": "r²SCAN+rVV10", "program": "our DFT code", "known_error": "On compounds of Pa to Cm in our tests, with or without rVV10, it missed over 50 measured formation enthalpies by 0.07 to 0.08 eV per atom and 147 volumes by 2.2% on average."}, "notes": ["A learned potential took the relaxation's first steps, and DFT finished it. No distortion of lower symmetry was looked for, except any that an order of spins or orbitals brings, so the crystal may be unstable against one.", "The values with spin–orbit coupling rest on a further run, with no atom moved and the spins started along c. All the others leave it out. With Pa to Cm we haven't tested the coupling's effect on the formation energy against measurement, and it can differ much between functionals and between programs.", "The hull is built from a list of measured and predicted phases of these elements, in the same method. Most of those were relaxed by a learned potential and then loosely by DFT, which in a few left the potential's cell as it was.", "A label such as K1 counts that element's sites, in the structure's order.", "The formation energy is relative to bcc K, double hcp Pr, α-Np and orthorhombic S₈.", "Our list of phases has no other structure of this formula, so none was compared.", "Pr is calculated as trivalent, with its 4f electrons held in the core, so their moment and levels are left out. Its PAW file is pslibrary's, regenerated with an added f projector that was set by agreement with VASP.", "Holding 4f in the core leaves false steps in formation energy from one lanthanide to the next. The energy above the hull mostly cancels these steps. A frozen 4f shell overstates the lanthanides' contraction. In our r²SCAN tests against measured cells, insulators' volumes were typically 2% too large with Pr or Nd and 1 to 2% too small with Dy to Tm, against 0.5% too large with Y, La or Lu.", "A partly filled 5f shell has several states in r²SCAN, and a calculation can end in one that is up to 0.1 eV per atom above the lowest, with another gap and another ranking of the magnetic orders.", "The moments on neptunium are the spins alone, without the orbital moment, which opposes the spin and is usually as large or larger. The real moments on neptunium, and their order, may be quite different, or they may vanish.", "Neptunium has no stable isotope, so this crystal is radioactive.", "In our tests on compounds of Th, Pa and U, spin–orbit coupling's change in the formation energy was up to 0.08 eV per atom more positive in VASP than in our DFT code.", "With spin–orbit coupling a gap in r²SCAN+rVV10 is usually too narrow, so it needn't be nearer the real one than the gap without.", "Its values with spin–orbit coupling are our DFT code's without it, plus the changes that VASP finds in r²SCAN, since our DFT code can't add it with our PAW files that hold 4f electrons in the core.", "r²SCAN+rVV10 can choose the wrong magnetic order, or give one to a crystal that really has none."], "caution": "Some of these results are doubtful; see the notes after them.", "structure": {"cell": {"a": 8.386, "c": 21.843}, "sites": [["K", "3a", 0, 0, 0], ["K", "9e", 0.5, 0, 0], ["Pr", "9d", 0.5, 0, 0.5], ["Np", "3b", 0, 0, 0.5], ["S", "6c", 0, 0, 0.2378], ["S", "18h", 0.1648, 0.8352, 0.5702]], "relaxed_in": "r²SCAN+rVV10", "before_relaxation": {"source": "a calculated one from the Alexandria database", "space_group": "R-3m", "cell": {"a": 8.411, "c": 22.164}, "sites": [["K", "3a", 0, 0, 0], ["K", "9e", 0.5, 0, 0], ["Pr", "9d", 0.5, 0, 0.5], ["Np", "3b", 0, 0, 0.5], ["S", "6c", 0, 0, 0.2368], ["S", "18h", 0.1634, 0.8366, 0.5687]]}}, "values": {"formation_energy_eV_per_atom": -2.087, "energy_above_hull_meV_per_atom": 0, "band_gap_eV": 0.9, "density_g_per_cm3": 4.02, "volume_Å3_per_atom": 27.71, "magnetic_order_without_4f_moments": "ferromagnetic", "kind_of_order_is_decided_in_this_method": false, "net_moment_without_4f_moments_μB_per_formula_unit": 4.0, "formation_energy_with_spin_orbit_eV_per_atom": -2.065, "band_gap_with_spin_orbit_eV": 0.7, "dimensions_of_bonding": 3, "is_polar": false, "nearest_neighbours_Å": {"Np–S": 2.84, "Pr–S": 2.88, "K–S": 3.2}, "neighbours": {"K1": "6 S at 3.23 Å [KS₆ octahedron, angles 82 to 98°]", "K2": "6 S at 3.20 Å [KS₆ octahedron, angles 81 to 99°]", "Pr": "6 S at 2.88 Å [PrS₆ octahedron, angles 85 to 95°]", "Np": "6 S at 2.84 Å [NpS₆ octahedron, angles 86 to 94°]", "S1": "3 Pr at 2.88 Å and 3 K at 3.20 Å", "S2": "1 Np at 2.84 Å, 2 Pr at 2.88 Å and 3 K (2 at 3.20 and 1 at 3.23 Å)"}, "lowest_mixture_of_other_formulas": [{"formula": "KPrS2", "space_group": "R-3m", "share_of_atoms": 0.75, "formation_energy_eV_per_atom": -2.134, "structure_is_from": "the Materials Project"}, {"formula": "KNpS2", "space_group": "R-3m", "share_of_atoms": 0.25, "formation_energy_eV_per_atom": -1.941, "structure_is_from": "Alexandria"}], "energy_above_that_mixture_meV_per_atom": -1}, "notes_on_the_results": {"notes": ["Through its 6 S, Pr shares edges with 4 Pr and 2 Np. Through its 6 S, Np shares edges with 6 Pr. That count leaves out K.", "The magnetic order is undecided, since the lowest states are too close to rank with confidence.", "The gap depends on the order: in r²SCAN+rVV10 and on the same k-points, another state, with opposed spins and no net moment, has a gap that is 0.08 eV wider.", "Whether the band gap is direct is left open, since the calculated cell is nearly 4 copies of a smaller one, whose bands it folds together. r²SCAN puts the filled 5f levels of neptunium too high and the empty ones too low, so the real gap may be much wider than r²SCAN's.", "In VASP's r²SCAN, the gap with spin–orbit coupling is 0.68 eV, against 0.87 eV without it. Its band edges weren't searched for again with spin–orbit coupling, so its gap with that may be too wide."]}, "run_times": {"relaxation_and_ground_state": ["The learned potential PET-OMat, first guess at the structure, which DFT may not use (16 atoms): 7 s on 4 vCPUs (Intel Xeon).", "Our DFT code, r²SCAN+rVV10 single point, 3 runs (16 atoms, spin-polarised): from 54 s (3×3×3 k-mesh) to 1.9 min (32 k-points, light settings) on 4 vCPUs (Intel Xeon), summing to 4.0 min.", "Our DFT code, r²SCAN+rVV10 single point, 9 runs (spin-polarised): from 23 s (16 atoms, 4×4×4 k-mesh, light settings) to 6.2 min (64 atoms, 16 k-points, light settings) on 16 vCPUs, summing to 13 min.", "Our DFT code, r²SCAN+rVV10 relaxation (16 atoms, 50 k-points, spin-polarised, 6 steps): 2.1 min on 16 vCPUs (Intel Xeon).", "Our DFT code, r²SCAN+rVV10 single point with band energies, 2 runs (16 atoms, 98 k-points, spin-polarised): 39 s (bands at 3 k-points) and 78 s (bands at 50 k-points) on 16 vCPUs (Intel Xeon)."]}}